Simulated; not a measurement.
{"formula": "LuZn3GaO6", "space_group": "R3m", "property": "band gap", "method": {"name": "HSE06, without phonons or spin–orbit coupling, but for the values that name the coupling", "program": "dft", "known_error": "In our tests on 31 oxides and halides of Zn, Cd, Ga, In, Ge, Sn or Sb, HSE06's gap was nearly always narrower than the measured one, by 0.55 eV on average."}, "notes": ["The change that spin–orbit coupling makes to the gap is from HSE06 made self-consistent with it.", "Coordinates of k are in the reciprocal axes of the conventional cell."], "values": {"band_gap_eV": 3.29, "gap_type": "direct", "valence_top_at": "Γ", "conduction_bottom_at": "Γ", "least_direct_gap_eV": 3.29, "band_gap_with_spin_orbit_eV": 3.28, "least_direct_gap_with_spin_orbit_eV": 3.28}, "structure": {"cell": {"a": 3.328, "c": 41.114}, "sites": [["Lu", "3a", 0, 0, 0], ["Zn", "3a", 0, 0, 0.136], ["Zn", "3a", 0, 0, 0.2591], ["Zn", "3a", 0, 0, 0.7408], ["Ga", "3a", 0, 0, 0.8642], ["O", "3a", 0, 0, 0.0881], ["O", "3a", 0, 0, 0.1973], ["O", "3a", 0, 0, 0.3065], ["O", "3a", 0, 0, 0.6932], ["O", "3a", 0, 0, 0.8165], ["O", "3a", 0, 0, 0.9115]], "relaxed_in": "r²SCAN", "starting_structure": "a calculated one, made by putting other elements into a structure from the Materials Project or the Crystallography Open Database and relaxing it with the learned potential PET-OMat"}, "ground_state": {"method": "r²SCAN", "program": "dft", "energy_above_hull_meV_per_atom": 33, "band_gap_eV": 2.01, "magnetic_order": "none"}, "notes_on_the_results": {"notes": ["The valence bands are as high at the zone-boundary point k = (0, 0, 1.5), to within 0.01 eV."]}, "run_times": {"this_property": ["HSE06 single point with band energies (11 atoms, 100 k-points, bands at 1 k-point): 28 s on 16 vCPUs (Intel Xeon).", "r²SCAN+SOC single point with band energies (11 atoms, 49 k-points, with a search for the band edges over many further k-points): 12 s on 16 vCPUs (Intel Xeon).", "HSE06+SOC single point with band energies (11 atoms, 100 k-points, bands at 1 k-point): 77 s on 16 vCPUs (AMD EPYC).", "Together these used 31 vCPU-minutes."]}}